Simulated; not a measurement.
{"formula": "Ca2CoFeO6", "space_group": "P-1", "property": "plasma frequency and Fermi velocity", "method": {"name": "r²SCAN+U (U = 2.3 eV on Co and 2.5 eV on Fe)", "program": "The DFT code and BoltzTraP2 26.3.1", "known_error": "In our tests on 28 metals, its plasma frequencies missed the measured ones by 13% in the median and were mostly too high, most of all in the magnets Fe and FeSn, at 1.7 and 2.6 times the measured."}, "notes": ["BoltzTraP2 interpolated the bands from 7501 irreducible k-points. The sums over the Fermi surface are at 300 K, without spin–orbit coupling. The plasma frequency is Drude's, unscreened. All electrons are taken to have one mean free path λ, which isn't calculated. Correlations that make electrons heavier are left out.", "These figures depend on the U, and this method can leave a real Mott insulator metallic.", "These are the figures of the magnetic order that is given, and can change much with that order.", "The remaining notes are on the crystal's structure and ground state.", "r²SCAN+U can choose the wrong magnetic order, or give one to a crystal that really has none."], "caution": "Some of these results are doubtful; see the notes after them.", "values": {"plasma_frequency_eV": 1.08, "rms_fermi_velocity_1e5_m_per_s": 3.54, "resistivity_times_mean_free_path_1e-16_ohm_m2": 162, "lowest_plasma_frequency_eV": 0.55, "highest_plasma_frequency_eV": 1.63, "resistivity_times_mean_free_path_along_best_axis_1e-16_ohm_m2": 77.7, "resistivity_times_mean_free_path_along_worst_axis_1e-16_ohm_m2": 451, "spin_polarisation_of_current_percent": 100}, "structure": {"cell": {"a": 5.254, "b": 5.286, "c": 5.315, "alpha": 119.42, "beta": 90.86, "gamma": 118.76}, "sites": [["Ca", "2i", 0.2574, 0.5081, 0.7584], ["Co", "1a", 0, 0, 0], ["Fe", "1f", 0.5, 0, 0.5], ["O", "2i", 0.1822, 0.9254, 0.6655], ["O", "2i", 0.2896, 0.0078, 0.2065], ["O", "2i", 0.2957, 0.5172, 0.214]], "relaxed_in": "r²SCAN+U (U = 2.3 eV on Co and 2.5 eV on Fe)", "starting_structure": "a calculated one from the Alexandria database"}, "ground_state": {"method": "r²SCAN+U", "program": "dft", "energy_above_hull_meV_per_atom": 62, "magnetic_order": "ferromagnetic", "kind_of_order_is_decided_in_this_method": false}, "notes_on_the_results": {"notes": ["The plasma frequency is 1.63 eV at 4° from [101], 0.74 at 4° from the normal to the ac plane and 0.55 at 2° from [10−1], with a root mean square of 1.08.", "The resistivity times λ is 77.7 × 10⁻¹⁶ Ω m² at 4° from [101], 288 at 5° from the normal to the ac plane and 451 at 2° from [10−1], with a harmonic mean of 162.", "The mean plasma frequency is 1.08 eV for the majority spin and 0.00 eV for the minority spin, which add in squares. In these sums the two spins have 0.04 and 0.00 states per eV and atom. With one relaxation time, the current's spin polarisation is 100%, in favour of the majority spin.", "In this method it has few carriers, whose number rests on a slight overlap of the bands, so these figures are only rough.", "The remaining notes are on the crystal's structure and ground state.", "The magnetic order is undecided, since the lowest states are too close to rank with confidence.", "The crystal comes out as a metal with its U, which suits insulators: a U favours moments, and an order of charges or orbitals that would open a gap can be missed."]}, "run_times": {"this_property": ["r²SCAN+U single point with band energies, 19 runs (10 atoms, 1,440 k-points, spin-polarised): from 50 s (bands at 507 k-points) to 76 s (bands at 833 k-points) on 16 vCPUs (AMD EPYC), summing to 20 min.", "BoltzTraP2, band interpolation and Boltzmann transport, 3 runs (10 atoms, 6 bands): from 4 s (365 irreducible k-points) to 29 s (2,602 irreducible k-points) on 4 vCPUs (AMD EPYC), summing to 41 s.", "BoltzTraP2, band interpolation and Boltzmann transport (10 atoms, 6 bands, 7,501 irreducible k-points): 2.3 min on 32 vCPUs (AMD EPYC).", "Together these used 6.5 vCPU-hours."]}}